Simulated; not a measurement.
{"formula": "RbK2MoO4", "space_group": "Fmm2", "property": "relaxed structure and formation energy", "method": {"name": "r²SCAN+U (U = 2.7 eV on Mo)", "program": "dft", "known_error": "On oxides and halides with a U in our tests, it missed measured formation enthalpies by 0.03 eV per atom and volumes by 1% on average. Its competing phases and elements may have used any of our builds. Put on one zero, their energies agreed within 0.13 meV per atom in nine of ten, but about one magnetic run in fifty ended in another state."}, "notes": ["The hull is built from a list of measured and predicted phases of these elements, in the same method. Most of those were relaxed by a learned potential and then loosely by DFT, which in a few left the potential's cell as it was.", "The energies of the metals with a U, and of O₂, F₂ and Cl₂, each have a shift that is fitted to measured formation enthalpies.", "A label such as O1 counts that element's sites, in the structure's order.", "The formation energy is relative to bcc Rb, bcc K, Mo's fitted energy and O₂'s fitted energy.", "Our list of phases has no other structure of this formula, so none was compared.", "Its gap is called direct or indirect in the zone of the magnetic cell, which is twice as large as the crystal's primitive cell and folds its bands.", "The gap in r²SCAN+U may be too narrow, but a U on Mo or W can also open a gap in a crystal that is really a metal.", "r²SCAN+U can choose the wrong magnetic order, or give one to a crystal that really has none.", "A U can give moments to a compound with one d electron that really has none, as it does the metal SrVO₃, and VO₂, whose ions really pair."], "caution": "Some of these results are doubtful; see the notes after them.", "values": {"formation_energy_eV_per_atom": -1.957, "energy_above_hull_meV_per_atom": 13, "band_gap_eV": 1.81, "gap_is_direct": false, "least_direct_gap_eV": 1.83, "density_g_per_cm3": 3.45, "volume_Å3_per_atom": 19.47, "magnetic_order": "antiferromagnetic", "kind_of_order_is_decided_in_this_method": false, "net_moment_μB_per_formula_unit": 0.0, "dimensions_of_bonding": 3, "is_polar": true, "nearest_neighbours_Å": {"Mo–O": 1.84, "K–O": 2.59, "Rb–O": 2.88}, "neighbours": {"Rb": "8 O at 2.88 to 3.58 Å and 1 Mo at 3.59 Å", "K": "6 O (2 at 2.59, 2 at 2.69 and 2 at 3.19 Å)", "Mo": "4 O (2 at 1.84 and 2 at 1.85 Å) [MoO₄, with angles of 102, 116 and 133°]", "O1": "1 Mo at 1.85 Å, 4 K (2 at 2.69 and 2 at 3.19 Å) and 2 Rb at 3.31 and 3.58 Å", "O2": "1 Mo at 1.84 Å, 2 K at 2.59 Å and 2 Rb at 2.88 and 3.04 Å"}, "shortest_distances_of_other_pairs_Å": {"K–Mo": 3.59, "Rb–K": 3.65, "K–K": 3.74}, "lowest_mixture_of_other_formulas": [{"formula": "K4MoO5", "space_group": "P-1", "share_of_atoms": 0.625, "formation_energy_eV_per_atom": -1.992, "structure_is_from": "the Materials Project"}, {"formula": "Rb4MoO5", "space_group": "P-1", "share_of_atoms": 0.208, "formation_energy_eV_per_atom": -1.946, "structure_is_by_analogy": true}, {"formula": "Rb2MoO4", "space_group": "C2/m", "share_of_atoms": 0.146, "formation_energy_eV_per_atom": -2.191, "structure_is_from": "the Materials Project"}, {"formula": "Mo", "share_of_atoms": 0.021}], "energy_above_that_mixture_meV_per_atom": 13}, "structure": {"cell": {"a": 8.407, "b": 9.897, "c": 7.488}, "sites": [["Rb", "4a", 0, 0, 0], ["K", "8b", 0.25, 0.25, 0.276], ["Mo", "4a", 0, 0, 0.4798], ["O", "8c", 0, 0.171, 0.5785], ["O", "8d", 0.1848, 0, 0.3494]], "relaxed_in": "r²SCAN+U (U = 2.7 eV on Mo)", "before_relaxation": {"source": "a calculated one from the Alexandria database", "space_group": "Fmm2", "cell": {"a": 8.83, "b": 9.407, "c": 8.228}, "sites": [["Rb", "4a", 0, 0, 0], ["K", "8b", 0.25, 0.25, 0.2434], ["Mo", "4a", 0, 0, 0.479], ["O", "8c", 0, 0.1782, 0.5812], ["O", "8d", 0.1831, 0, 0.3637]]}}, "notes_on_the_results": {"notes": ["DFT reaches this structure both by itself and after a learned potential has taken the relaxation's first steps. No distortion of lower symmetry was looked for, except any that an order of spins or orbitals brings, so the crystal may be unstable against one.", "The lowest orders that were compared lie within 1 meV per magnetic atom of each other, so in this method the crystal would order only below about 10 K, if at all, unless other pairs of spins couple more strongly.", "The lowest calculated mixture of competing phases rests on the fitted energy of Mo, with which that metal's compounds are usually off by 0.1 eV for each of its atoms, and seldom by over 0.3. Alloys and other metal-rich compounds of Mo are left out in r²SCAN+U, and one of them might lower the mixture.", "The magnetic order is undecided, since the lowest states are too close to rank with confidence.", "The gap depends on the order: in r²SCAN+U and on the same k-points, another state, with a net moment of 1.0 μB per formula unit, has a gap that is 0.15 eV narrower.", "Occupations of the d shells' natural orbitals, out of 1 for each spin, with U = 2.7 eV on Mo: Mo, majority 0.94, 0.40, 0.38, 0.37, 0.36 and minority 0.38, 0.35 × 3, 0.28.", "The electrons with a U may settle in several states, and this is the lowest that a search found in this cell."]}, "run_times": {"relaxation_and_ground_state": ["The learned potential PET-MAD, first guess at the structure, which DFT may not use (8 atoms): 10 s on 4 vCPUs (AMD EPYC).", "r²SCAN+U single point, 20 runs: from 7 s (8 atoms, 36 k-points, light settings) to 46 s (8 atoms, 288 k-points, spin-polarised) on 4 vCPUs (Intel Xeon), summing to 7.4 min.", "r²SCAN+U single point, 2 runs (16 atoms, spin-polarised): 9 s (32 k-points, light settings) and 15 s (144 k-points) on 16 vCPUs.", "r²SCAN+U search for the lowest filling of the orbitals, 3 runs (spin-polarised, light settings): from 23 s (8 atoms, 16 k-points) to 41 s (16 atoms, 12 k-points) on 4 vCPUs (Intel Xeon), summing to 95 s.", "r²SCAN+U relaxation, 3 runs (8 atoms, spin-polarised): from 18 s (36 k-points, 2 steps) to 44 s (4×4×4 k-mesh, 7 steps) on 4 vCPUs (Intel Xeon), summing to 98 s.", "r²SCAN+U relaxation, 2 runs (16 atoms, 32 k-points, spin-polarised): 19 s (2 steps) and 20 s (9 steps) on 16 vCPUs (Intel Xeon).", "r²SCAN+U single point with band energies, 3 runs (16 atoms, 144 k-points, spin-polarised): from 13 s (bands at 15 k-points) to 52 s (bands at 141 k-points) on 16 vCPUs, summing to 95 s.", "Together these used 85 vCPU-minutes."]}}